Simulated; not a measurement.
{"property": "segregation of a dopant, solute or vacancy to a planar fault", "host": "Au", "host_structure": "fcc", "fault": "intrinsic stacking fault on (1 1 1)", "guest": "Mn on a site of Au", "series": ["Guests on sites of Au at the intrinsic stacking fault on (1 1 1) in fcc Au"], "definition": "A segregation energy is that of the cell with the guest at a site, less that with it at the reference, 13.1 Å from the fault's middle. A negative one means that the fault binds the guest.", "method": "r²SCAN, with plane waves and PAW, in a fixed periodic cell of 132 sites, in which the faults lie 26 Å apart and the guest 10.1 Å from its images. The learned potential PET-MAD, which knows no charge, relaxed 15 starts, with the guest or its neighbours pushed off each site. r²SCAN relaxed every atom, from each ideal site, keeping each start's symmetry. The plane waves faded out smoothly about a cutoff of 480 eV, with Gaussian smearing of 0.2 eV, and energies are taken to zero width. It was relaxed on 4×4×1 k-points, and its energy is on 6×6×2. The DFT code's search for lower electronic states ran on each final structure, on the coarser mesh, and included magnetic ones. PBEsol and RPBE repeated the main sites as single points on r²SCAN's structures, at 360 and 360 eV. The structures were scaled by 0.990 for PBEsol and 1.018 for RPBE, which brings the pure host to that functional's own volume. There is no spin–orbit coupling, and no vibration or temperature. Neighbours are listed out to 3.56 Å, or to 1.22 times the nearest one's distance if that is more.", "known_errors": "No segregation energy has been checked directly. The changes that they imply in an intrinsic fault's energy missed their check against four measured alloys of Cu and Ag, with 5 to 10% of solute: all fell, as measured, but the median error was 75% (8 mJ/m²), and the three of Cu fell too far. Wider or longer cells, or denser k-meshes, moved the energies of ten substitutional solutes in nonmagnetic elemental metals by 0.005 eV (5%) on average, and at most by 0.02. Larger cells weren't tried in compounds. A search with three times the starts and no symmetry changed one of 13 cases drawn at random, none of them an interstitial, by over 0.01 eV. That was Ni in TiN, by 0.06, which can leave its site in several directions. A metal's expansion is an estimate, corrected by the finer mesh's stress and a guessed stiffness, and can differ by 0.05 Å from its relaxed structure's.", "segregation_energy_on_the_site_nearest_the_fault's_middle_eV": {"r2SCAN": 0.013, "PBEsol": 0.023, "RPBE": 0.016}, "agreement": "The methods agree on the sign. They span 0.01, or 58% of their mean size.", "lowest_site_near_the_fault": {"height_ang": -3.59, "segregation_energy_eV": {"r2SCAN": -0.002, "PBEsol": 0.0, "RPBE": 0.0}}, "sites": [{"height_ang": -1.2, "segregation_energy_eV": {"r2SCAN": 0.013, "PBEsol": 0.023, "RPBE": 0.016}, "r2SCAN": {"without_the_guest": {"stacking": "hexagonal", "neighbours_ang": "6 Au at 2.916, 3 Au at 2.925, 3 Au at 2.935", "bader_charge_e": 0.0}, "neighbours_ang": "6 Au at 2.881, 6 Au at 2.892", "move_off_the_site_ang": 0.01, "bader_charge_e": 1.11, "moment_muB": 4.35, "segregation_on_the_coarser_mesh_eV": 0.002}}, {"height_ang": -3.59, "segregation_energy_eV": {"r2SCAN": -0.002, "PBEsol": 0.0, "RPBE": 0.0}, "r2SCAN": {"without_the_guest": {"stacking": "cubic", "neighbours_ang": "9 Au at 2.916, 3 Au at 2.925", "bader_charge_e": 0.0}, "neighbours_ang": "9 Au at 2.882, 3 Au at 2.886", "move_off_the_site_ang": 0.01, "bader_charge_e": 1.11, "moment_muB": 4.34, "segregation_on_the_coarser_mesh_eV": -0.013}}, {"height_ang": -5.98, "segregation_energy_eV": {"r2SCAN": 0.001}, "r2SCAN": {"without_the_guest": {"stacking": "cubic", "neighbours_ang": "12 Au at 2.917", "bader_charge_e": 0.0}, "neighbours_ang": "12 Au at 2.882", "move_off_the_site_ang": 0.0, "bader_charge_e": 1.11, "moment_muB": 4.33, "segregation_on_the_coarser_mesh_eV": -0.006}}, {"height_ang": -10.74, "segregation_energy_eV": {"r2SCAN": 0.001}, "r2SCAN": {"without_the_guest": {"stacking": "cubic", "neighbours_ang": "12 Au at 2.916", "bader_charge_e": 0.0}, "neighbours_ang": "12 Au at 2.882", "move_off_the_site_ang": 0.0, "bader_charge_e": 1.11, "moment_muB": 4.33, "segregation_on_the_coarser_mesh_eV": 0.0}}, {"height_ang": -13.12, "role": "the reference", "stands_at_eV": 0.0, "r2SCAN": {"without_the_guest": {"stacking": "cubic", "neighbours_ang": "12 Au at 2.916", "bader_charge_e": 0.0}, "neighbours_ang": "12 Au at 2.882", "move_off_the_site_ang": 0.0, "bader_charge_e": 1.11, "moment_muB": 4.33}}], "change_in_the_fault's_energy_for_each_percent_of_those_sites_mJ_per_m2": {"about": "It's an estimate for dilute guests spread at random, with no segregation. One part sums the energies on the 6 atomic planes of Au nearest the fault, and is uncertain by about 0.7, from the reference alone. The other is from the fault's own stress, as each per cent changes the lattice by −0.034%, taken as alike along all axes.", "r2SCAN": 0.0, "its_parts": {"from_the_sites": 0.5, "from_the_lattice": -0.5}}, "relaxation_volume_at_the_reference_from_the_cell's_pressure_r2SCAN_ang3": -1.8, "clean_fault_r2SCAN": {"energy_mJ_per_m2": 30.8, "expansion_along_the_normal_ang": 0.04, "volume_for_each_site_ang3": 17.57}, "perfect_crystal_r2SCAN": {"space_group": "Fm-3m (225)", "unstrained_cell_to_which_the_indices_refer": {"a_ang": 4.124, "b_ang": 4.124, "c_ang": 4.124, "alpha": 90.0, "beta": 90.0, "gamma": 90.0}, "bulk_modulus_at_fixed_shape_and_sites_GPa": 154}, "structures_r2SCAN": {"about": "The atoms are those nearest the guest, in Å from it, with z along the fault's normal.", "cell_ang": [[8.749, -5.051, 0.0], [0.0, 10.103, 0.0], [0.0, 0.0, 26.241]], "at_a_height_of_-1.2_ang": ["Mn 0.000 0.000 0.000", "Au 1.436 2.497 -0.009", "Au 2.881 -0.005 -0.009", "Au -1.445 -2.493 -0.009", "Au 1.445 -2.493 -0.009", "Au -2.881 -0.005 -0.009", "Au -1.436 2.497 -0.009", "Au 1.444 0.834 2.362", "Au 0.000 -1.668 2.362", "Au -1.444 0.834 2.362", "Au 1.441 0.832 -2.366", "Au 0.000 -1.664 -2.366", "Au -1.441 0.832 -2.366", "Au -2.920 -1.686 2.399", "Au 2.920 -1.686 2.399", "Au 0.000 3.371 2.399", "Au -2.920 -1.686 -2.401", "Au 2.920 -1.686 -2.401", "Au 0.000 3.372 -2.401", "Au 0.000 0.000 4.777", "Au 4.370 2.523 -0.009", "Au 0.000 -5.046 -0.009", "Au -4.370 2.523 -0.009", "Au 2.917 3.367 2.391", "Au 4.374 0.842 2.391", "Au -1.458 -4.209 2.391", "Au 1.458 -4.209 2.391", "Au -4.374 0.842 2.391", "Au -2.917 3.367 2.391", "Au 2.916 3.366 -2.398"], "at_the_reference": ["Mn 0.000 0.000 0.000", "Au 1.440 2.495 0.000", "Au 2.881 0.000 0.000", "Au -1.440 -2.495 0.000", "Au 1.440 -2.495 0.000", "Au -2.881 0.000 0.000", "Au -1.440 2.495 0.000", "Au 1.441 0.832 -2.353", "Au -1.441 -0.832 2.353", "Au 1.441 -0.832 2.353", "Au 0.000 -1.664 -2.353", "Au 0.000 1.664 2.353", "Au -1.441 0.832 -2.353", "Au 2.921 1.687 2.386", "Au -2.921 -1.687 -2.386", "Au 0.000 -3.373 2.386", "Au 2.921 -1.687 -2.386", "Au -2.921 1.687 2.386", "Au 0.000 3.373 -2.386", "Au 1.455 0.840 4.757", "Au -1.455 -0.840 -4.757", "Au 0.000 -1.681 4.757", "Au 1.455 -0.840 -4.757", "Au -1.455 0.840 4.757", "Au 0.000 1.681 -4.757", "Au -4.371 -0.842 2.376", "Au 2.915 3.365 -2.376", "Au -2.915 -3.365 2.376", "Au 4.371 0.842 -2.376", "Au -1.457 -4.206 -2.376"]}, "run_times": ["r²SCAN relaxation of the perfect crystal, in the DFT code (1 atoms): 12 s on 8 vCPUs (AMD EPYC).", "r²SCAN relaxation of a fault, with single points of it and of the perfect crystal, in the DFT code (11 atoms): 203 s on 16 vCPUs (AMD EPYC).", "a search of a guest's sites and forms on the learned potential PET-MAD (132 atoms): 45 s on 16 vCPUs (AMD EPYC).", "r²SCAN runs of the wide cell without a guest, in the DFT code, 2 runs (132 atoms): 75 to 225 s each on 16 vCPUs (AMD EPYC).", "r²SCAN relaxation and single point of a guest at one site, in the DFT code, 5 runs (132 atoms): 616 to 1,513 s each on 16 vCPUs (AMD EPYC, Intel Xeon 6975P-C).", "PBEsol search for the perfect crystal's volume, in the DFT code (1 atoms): 5 s on 8 vCPUs (AMD EPYC).", "PBEsol single points on r²SCAN's structures, in the DFT code, 3 runs (132 atoms): 315 to 608 s each on 16 vCPUs (AMD EPYC, Intel Xeon).", "RPBE search for the perfect crystal's volume, in the DFT code (1 atoms): 5 s on 8 vCPUs (AMD EPYC).", "RPBE single points on r²SCAN's structures, in the DFT code, 3 runs (132 atoms): 649 to 877 s each on 16 vCPUs (AMD EPYC 9755, Intel Xeon)."]}